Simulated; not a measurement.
{"formula": "CaLa2MnO6", "space_group": "R-3", "property": "band gap and magnetic moments under pressure", "method": {"name": "r²SCAN+U (U = 1.7 eV on Mn), from cells of slightly less and more volume with the shape and atoms relaxed, at 0 K", "program": "dft", "known_error": "In our tests of r²SCAN on nine mostly stiff crystals without moments, the gap's dE/d ln V was on average 1.0 eV from the measured one and its dE/dP 7 meV per GPa, though a soft crystal's error per GPa can be many times that, and those tests say nothing of a magnet's slopes."}, "notes": ["The remaining notes are on the crystal's structure and ground state.", "In our tests on oxides, the gap in r²SCAN with a U missed measured ones by 0.5 eV on average, and was about as often too wide as too narrow.", "r²SCAN+U can choose the wrong magnetic order, or give one to a crystal that really has none."], "values": {"gap_slope_with_pressure_meV_per_GPa": 38.4, "gap_slope_with_log_volume_eV": -5.3, "least_direct_gap_slope_with_log_volume_eV": -4.85, "log_moment_slope_with_log_volume": 0.4, "hydrostatic_bulk_modulus_GPa": 138}, "structure": {"cell": {"a": 5.783, "c": 13.513}, "sites": [["Ca", "3a", 0, 0, 0], ["La", "6c", 0, 0, 0.2577], ["Mn", "3b", 0, 0, 0.5], ["O", "18f", 0.0385, 0.4309, 0.2478]], "relaxed_in": "r²SCAN+U (U = 1.7 eV on Mn)", "starting_structure": "a calculated one from the Materials Project"}, "ground_state": {"method": "r²SCAN+U", "program": "dft", "energy_above_hull_meV_per_atom": 13, "band_gap_eV": 3.06, "magnetic_order": "antiferromagnetic"}, "notes_on_the_results": {"notes": ["With 2% less and more volume (steps of 0.02 in ln V), and the shape and atoms relaxed, in the same magnetic order, the pressure changes by +2.93 and −2.60 GPa, which is a bulk modulus of 138 GPa. Each 1% of volume changes a by 0.32% and c by 0.36%.", "The r²SCAN+U gap changes by +104 meV when squeezed and by −108 meV when stretched, so dE/d ln V is −5.30 eV and dE/dP is 38.4 meV per GPa.", "The least direct gap changes by +99 meV when squeezed and by −95 meV when stretched, so its dE/d ln V is −4.85 eV and its dE/dP is 35.1 meV per GPa.", "The integral of the spin density's size, which is 0.34 μB per atom, changes by −0.78% when squeezed and by +0.82% when stretched, so d ln m/d ln V is 0.40.", "The remaining notes are on the crystal's structure and ground state.", "The crystal lies 13 meV per atom above another structure of this formula, one from our own calculations in space group P2_1/c."]}, "run_times": {"this_property": ["r²SCAN+U relaxation in a fixed cell, 11 runs (20 atoms, 150 k-points, spin-polarised): from 25 s (3 steps) to 94 s (4 steps) on 16 vCPUs, summing to 11 min.", "r²SCAN+U single point with band energies, 3 runs (20 atoms, 150 k-points, bands at 84 k-points, spin-polarised): 20 to 34 s each on 16 vCPUs (AMD EPYC), summing to 83 s.", "Together these used 3.2 vCPU-hours."]}}